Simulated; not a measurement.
{"series": "AlN with n B on cation sites, in a cell of 48 formula units, with the dopants filling whole columns along c, stress-free", "what_changes": "the number n", "about": "These values are gathered from the members' own records, and the series may have further members that aren't given here. A pair of members is compared in the methods that have both. The methods disagree on it if two put it in opposite orders, each by more than any stated margin, and it's otherwise too close to tell if one is within that margin. Signs are counted likewise. A percentage is null where the mean size is within the margin. Agreement between methods doesn't show that they're right.", "quantities": [{"quantity": "the rock salt phase's energy over the wurtzite phase's, in meV per formula unit", "methods_and_checks": ["DFT, from structures that the learned potential PET-MAD proposed. Each semilocal functional has its own relaxations, and any other method is a single point on those of r²SCAN+rVV10. Rock salt's cations are always quasi-random. The nearest checks against measurements follow, for r²SCAN+rVV10. The dopant's share past which rock salt is lower than wurtzite, against where it first appears in films: 33% off on 4 values (mark 25%). This missed our marks. It's 49% against 35 to 40% in AlScN, 37% against 58% in ZnMgO, and 19% against 30% in AlCrN."], "members": [{"member": "n = 0 (Al48N48)", "r²SCAN+rVV10": 300.9, "r²SCAN": 342.2, "PBEsol": 208.7, "LDA": 194.0, "HSE06": 290.4, "RPA@r²SCAN": 313.4}, {"member": "n = 4 (Al44B4N48)", "r²SCAN+rVV10": 388.7, "r²SCAN": 421.5, "PBEsol": 310.9, "LDA": 304.3, "HSE06": 383.4}, {"member": "n = 8 (Al40B8N48)", "r²SCAN+rVV10": 428.5, "r²SCAN": 453.6, "PBEsol": 366.5, "LDA": 366.2, "HSE06": 428.2}, {"member": "n = 12 (Al36B12N48)", "note": "No value, as the rock salt phase distorted past our own limit of 0.40 Å rms."}], "agreement": {"margin": 2.0, "all methods": {"on_each_member's_sign": {"agree": 3, "disagree": 0}, "on_each_pair's_order": {"agree": 3, "disagree": 0}}, "r²SCAN against r²SCAN+rVV10": {"on_each_member's_sign": {"agree": 3, "disagree": 0}, "on_each_pair's_order": {"agree": 3, "disagree": 0}, "mean_difference": 33.1, "mean_absolute_difference_as_percent_of_the_mean_size": 8.9, "mean_absolute_difference_in_changes_between_members_as_percent_of_their_mean_size": 12.7}, "PBEsol against r²SCAN+rVV10": {"on_each_member's_sign": {"agree": 3, "disagree": 0}, "on_each_pair's_order": {"agree": 3, "disagree": 0}, "mean_difference": -77.3, "mean_absolute_difference_as_percent_of_the_mean_size": 20.7, "mean_absolute_difference_in_changes_between_members_as_percent_of_their_mean_size": 23.7}, "LDA against r²SCAN+rVV10": {"on_each_member's_sign": {"agree": 3, "disagree": 0}, "on_each_pair's_order": {"agree": 3, "disagree": 0}, "mean_difference": -84.5, "mean_absolute_difference_as_percent_of_the_mean_size": 22.7, "mean_absolute_difference_in_changes_between_members_as_percent_of_their_mean_size": 35.0}, "HSE06 against r²SCAN+rVV10": {"on_each_member's_sign": {"agree": 3, "disagree": 0}, "on_each_pair's_order": {"agree": 3, "disagree": 0}, "mean_difference": -5.37, "mean_absolute_difference_as_percent_of_the_mean_size": 1.4, "mean_absolute_difference_in_changes_between_members_as_percent_of_their_mean_size": 8.0}}}, {"quantity": "the wurtzite phase's gap, in eV", "methods_and_checks": ["DFT, from structures that the learned potential PET-MAD proposed. Each semilocal functional has its own relaxations, and any other method is a single point on those of r²SCAN+rVV10. The gap counts a defect's level. The nearest checks against measurements follow. The HSE06 gap, against AlScN, AlBN, AlYN and ZnMgO films: 12% off on 13 values (mark 10%); the changes are 39% off; 7 of 8 go the right way. This missed our marks."], "members": [{"member": "n = 0 (Al48N48)", "r²SCAN+rVV10": 4.89, "r²SCAN": 4.9, "PBEsol": 4.11, "LDA": 4.42, "HSE06": 5.63, "G₀W₀@r²SCAN": 6.42}, {"member": "n = 4 (Al44B4N48)", "r²SCAN+rVV10": 5.0, "r²SCAN": 5.01, "PBEsol": 4.23, "LDA": 4.53, "HSE06": 5.75}, {"member": "n = 8 (Al40B8N48)", "r²SCAN+rVV10": 5.15, "r²SCAN": 5.16, "PBEsol": 4.39, "LDA": 4.68, "HSE06": 5.92}, {"member": "n = 12 (Al36B12N48)", "r²SCAN+rVV10": 5.1, "r²SCAN": 5.11, "PBEsol": 4.34, "LDA": 4.56, "HSE06": 5.86}], "agreement": {"margin": 0.03, "all methods": {"on_each_member's_sign": {"agree": 4, "disagree": 0}, "on_each_pair's_order": {"agree": 5, "disagree": 0, "too_close_to_tell": 1}}, "r²SCAN against r²SCAN+rVV10": {"on_each_member's_sign": {"agree": 4, "disagree": 0}, "on_each_pair's_order": {"agree": 6, "disagree": 0}, "mean_difference": 0.01, "mean_absolute_difference_as_percent_of_the_mean_size": 0.2, "mean_absolute_difference_in_changes_between_members_as_percent_of_their_mean_size": 0.0}, "PBEsol against r²SCAN+rVV10": {"on_each_member's_sign": {"agree": 4, "disagree": 0}, "on_each_pair's_order": {"agree": 6, "disagree": 0}, "mean_difference": -0.767, "mean_absolute_difference_as_percent_of_the_mean_size": 15.2, "mean_absolute_difference_in_changes_between_members_as_percent_of_their_mean_size": 8.0}, "LDA against r²SCAN+rVV10": {"on_each_member's_sign": {"agree": 4, "disagree": 0}, "on_each_pair's_order": {"agree": 5, "disagree": 0, "too_close_to_tell": 1}, "mean_difference": -0.488, "mean_absolute_difference_as_percent_of_the_mean_size": 9.7, "mean_absolute_difference_in_changes_between_members_as_percent_of_their_mean_size": 23.9}, "HSE06 against r²SCAN+rVV10": {"on_each_member's_sign": {"agree": 4, "disagree": 0}, "on_each_pair's_order": {"agree": 6, "disagree": 0}, "mean_difference": 0.755, "mean_absolute_difference_as_percent_of_the_mean_size": 15.0, "mean_absolute_difference_in_changes_between_members_as_percent_of_their_mean_size": 11.4}}}, {"quantity": "the barrier to uniform reversal by the layered hexagonal structure, in meV per formula unit", "methods_and_checks": ["DFT, from structures that the learned potential PET-MAD proposed. Each semilocal functional has its own relaxations, and any other method is a single point on those of r²SCAN+rVV10. A barrier is its top over the starting state, so it leaves out the larger climb from any lower structure on the way. Barriers have no measured values. The nearest checks against measurements follow, for r²SCAN+rVV10. The steepest slope of a uniform reversal's energy against its polarisation, in stress-free cells, against alloy films' coercive fields: 4.0 times as large on 9 values (mark 50%). This missed our marks. In clamped AlScN it's 6 times. Films switch by nuclei and moving walls. That slope's relative changes, against those of coercive fields: the changes are 39% off; 12 of 14 go the right way. This met our marks."], "members": [{"member": "n = 0 (Al48N48)", "r²SCAN+rVV10": 226.2, "r²SCAN": 234.8, "PBEsol": 194.5, "LDA": 194.1, "HSE06": 223.6, "RPA@r²SCAN": 243.0}, {"member": "n = 4 (Al44B4N48)", "r²SCAN+rVV10": 319.6, "r²SCAN": 328.3, "PBEsol": 285.5, "LDA": 286.2, "HSE06": 321.3}, {"member": "n = 8 (Al40B8N48)", "r²SCAN+rVV10": 390.9, "r²SCAN": 397.3, "PBEsol": 357.8, "LDA": 362.8, "HSE06": 395.2}, {"member": "n = 12 (Al36B12N48)", "note": "Its own record lists a doubt. In PBEsol the band by the layered hexagonal structure settled on another way than in r²SCAN+rVV10, so its top (345.1 meV per formula unit) isn't counted as this route's barrier. In LDA the band by the layered hexagonal structure settled on another way than in r²SCAN+rVV10, so its top (346.4 meV per formula unit) isn't counted as this route's barrier.", "r²SCAN+rVV10": 467.4, "r²SCAN": 470.1, "HSE06": 474.0}], "agreement": {"margin": 2.0, "all methods": {"on_each_member's_sign": {"agree": 4, "disagree": 0}, "on_each_pair's_order": {"agree": 6, "disagree": 0}}, "r²SCAN against r²SCAN+rVV10": {"on_each_member's_sign": {"agree": 4, "disagree": 0}, "on_each_pair's_order": {"agree": 6, "disagree": 0}, "mean_difference": 6.6, "mean_absolute_difference_as_percent_of_the_mean_size": 1.9, "mean_absolute_difference_in_changes_between_members_as_percent_of_their_mean_size": 2.5}, "HSE06 against r²SCAN+rVV10": {"on_each_member's_sign": {"agree": 4, "disagree": 0}, "on_each_pair's_order": {"agree": 6, "disagree": 0}, "mean_difference": 2.5, "mean_absolute_difference_as_percent_of_the_mean_size": 1.1, "mean_absolute_difference_in_changes_between_members_as_percent_of_their_mean_size": 3.8}, "PBEsol against r²SCAN+rVV10": {"on_each_member's_sign": {"agree": 3, "disagree": 0}, "on_each_pair's_order": {"agree": 3, "disagree": 0}, "mean_difference": -33.0, "mean_absolute_difference_as_percent_of_the_mean_size": 10.6, "mean_absolute_difference_in_changes_between_members_as_percent_of_their_mean_size": 1.5}, "LDA against r²SCAN+rVV10": {"on_each_member's_sign": {"agree": 3, "disagree": 0}, "on_each_pair's_order": {"agree": 3, "disagree": 0}, "mean_difference": -31.2, "mean_absolute_difference_as_percent_of_the_mean_size": 10.0, "mean_absolute_difference_in_changes_between_members_as_percent_of_their_mean_size": 3.2}}}, {"quantity": "the barrier on the lowest free path found, in meV per formula unit", "methods_and_checks": ["DFT, from structures that the learned potential PET-MAD proposed. Each semilocal functional has its own relaxations, and any other method is a single point on those of r²SCAN+rVV10. A barrier is its top over the starting state, so it leaves out the larger climb from any lower structure on the way. On a free path the rows of atoms needn't reverse in step, so its barrier depends on the cell's size. The main method is r²SCAN+rVV10. The other methods have only the saddle that is highest in the main one. Barriers have no measured values. The nearest checks against measurements follow, for r²SCAN+rVV10. The steepest slope of a uniform reversal's energy against its polarisation, in stress-free cells, against alloy films' coercive fields: 4.0 times as large on 9 values (mark 50%). This missed our marks. In clamped AlScN it's 6 times. Films switch by nuclei and moving walls. That slope's relative changes, against those of coercive fields: the changes are 39% off; 12 of 14 go the right way. This met our marks."], "members": [{"member": "n = 0 (Al48N48)", "r²SCAN+rVV10": 95.0, "r²SCAN": 91.4, "PBEsol": 92.5, "LDA": 96.0, "HSE06": 92.0}, {"member": "n = 4 (Al44B4N48)", "r²SCAN+rVV10": 86.6, "r²SCAN": 83.9, "PBEsol": 84.0, "LDA": 87.2, "HSE06": 84.3}, {"member": "n = 8 (Al40B8N48)", "r²SCAN+rVV10": 90.1, "r²SCAN": 87.0, "PBEsol": 87.5, "LDA": 91.2, "HSE06": 87.7}, {"member": "n = 12 (Al36B12N48)", "r²SCAN+rVV10": 86.9, "r²SCAN": 82.8, "PBEsol": 89.6, "LDA": 94.4, "HSE06": 86.7}], "agreement": {"margin": 2.0, "all methods": {"on_each_member's_sign": {"agree": 4, "disagree": 0}, "on_each_pair's_order": {"agree": 3, "disagree": 1, "too_close_to_tell": 2}}, "r²SCAN against r²SCAN+rVV10": {"on_each_member's_sign": {"agree": 4, "disagree": 0}, "on_each_pair's_order": {"agree": 5, "disagree": 0, "too_close_to_tell": 1}, "mean_difference": -3.37, "mean_absolute_difference_as_percent_of_the_mean_size": 3.8, "mean_absolute_difference_in_changes_between_members_as_percent_of_their_mean_size": 16.5}, "PBEsol against r²SCAN+rVV10": {"on_each_member's_sign": {"agree": 4, "disagree": 0}, "on_each_pair's_order": {"agree": 4, "disagree": 1, "too_close_to_tell": 1}, "mean_difference": -1.25, "mean_absolute_difference_as_percent_of_the_mean_size": 2.9, "mean_absolute_difference_in_changes_between_members_as_percent_of_their_mean_size": 56.3}, "LDA against r²SCAN+rVV10": {"on_each_member's_sign": {"agree": 4, "disagree": 0}, "on_each_pair's_order": {"agree": 3, "disagree": 1, "too_close_to_tell": 2}, "mean_difference": 2.55, "mean_absolute_difference_as_percent_of_the_mean_size": 2.8, "mean_absolute_difference_in_changes_between_members_as_percent_of_their_mean_size": 73.2}, "HSE06 against r²SCAN+rVV10": {"on_each_member's_sign": {"agree": 4, "disagree": 0}, "on_each_pair's_order": {"agree": 4, "disagree": 0, "too_close_to_tell": 2}, "mean_difference": -1.97, "mean_absolute_difference_as_percent_of_the_mean_size": 2.2, "mean_absolute_difference_in_changes_between_members_as_percent_of_their_mean_size": 29.9}}}, {"quantity": "the polarisation that reverses by the layered hexagonal structure, in μC/cm²", "methods_and_checks": ["DFT, from structures that the learned potential PET-MAD proposed. Each semilocal functional has its own relaxations, and any other method is a single point on those of r²SCAN+rVV10. The nearest checks against measurements follow, for r²SCAN+rVV10. The polarisation, against the remanent one of AlScN, AlBN, AlYN, AlGdN, GaScN and ZnMgO films: 7% off on 15 values (mark 10%); the changes are 37% off; 6 of 6 go the right way. This met our marks."], "members": [{"member": "n = 0 (Al48N48)", "r²SCAN+rVV10": 135.0, "r²SCAN": 134.7, "PBEsol": 133.8, "LDA": 136.0}, {"member": "n = 4 (Al44B4N48)", "r²SCAN+rVV10": 138.5, "r²SCAN": 138.2, "PBEsol": 137.3, "LDA": 139.5}, {"member": "n = 8 (Al40B8N48)", "r²SCAN+rVV10": 141.1, "r²SCAN": 140.9, "PBEsol": 139.7, "LDA": 142.0}, {"member": "n = 12 (Al36B12N48)", "r²SCAN+rVV10": 145.6, "r²SCAN": 145.3, "PBEsol": 144.3, "LDA": 146.6}], "agreement": {"margin": 0.3, "all methods": {"on_each_member's_sign": {"agree": 4, "disagree": 0}, "on_each_pair's_order": {"agree": 6, "disagree": 0}}, "r²SCAN against r²SCAN+rVV10": {"on_each_member's_sign": {"agree": 4, "disagree": 0}, "on_each_pair's_order": {"agree": 6, "disagree": 0}, "mean_difference": -0.275, "mean_absolute_difference_as_percent_of_the_mean_size": 0.2, "mean_absolute_difference_in_changes_between_members_as_percent_of_their_mean_size": 0.9}, "PBEsol against r²SCAN+rVV10": {"on_each_member's_sign": {"agree": 4, "disagree": 0}, "on_each_pair's_order": {"agree": 6, "disagree": 0}, "mean_difference": -1.27, "mean_absolute_difference_as_percent_of_the_mean_size": 0.9, "mean_absolute_difference_in_changes_between_members_as_percent_of_their_mean_size": 2.0}, "LDA against r²SCAN+rVV10": {"on_each_member's_sign": {"agree": 4, "disagree": 0}, "on_each_pair's_order": {"agree": 6, "disagree": 0}, "mean_difference": 0.975, "mean_absolute_difference_as_percent_of_the_mean_size": 0.7, "mean_absolute_difference_in_changes_between_members_as_percent_of_their_mean_size": 0.9}}}]}